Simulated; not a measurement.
{"property": "core-level binding energies and their shifts (XPS)", "surface": "bare GaN(10-10)", "species": "What this step leaves on the surface.", "step": "Dissociative adsorption, on bare GaN(10-10): Hf(NMe₂)₄ dissociates at its bond to NMe₂", "equation": "Hf(NMe₂)₄ → Hf(NMe₂)₃* + NMe₂*", "notation": "A star marks what is bound to the surface. NMe₂ is dimethylamido.", "molecules": ["Hf(NMe₂)₄, tetrakis(dimethylamido)hafnium (TDMAH)"], "structure_from": "r²SCAN+rVV10 in our DFT code relaxed it, after a search with a learned potential. In that functional the step's energy is -4.87 eV, where a negative one is downhill. That doesn't show that the step occurs, and the product may have lower forms.", "series": ["Core levels after a step on several surfaces: Hf(NMe₂)₄ dissociates at its bond to NMe₂, changing the surface", "Core levels after a step on bare GaN(10-10): M(NMe₂)₄ dissociates at its bond to NMe₂, changing the central atom M", "Core levels after a step on bare GaN(10-10): HfL₄ dissociates at its bond to L, changing the ligand L"], "slab": "The slab was cut from the bulk crystal, with 4 bilayers and a bare, relaxed back. The lowest 2 are held. Here its cell has 48 Ga, 52 N, Hf, 8 C and 24 H in all, on 0.99 nm², which makes 1.01 of the added species per nm².", "definition": "A binding energy is the energy that takes one electron out of that atom's core shell, with the other electrons relaxed and the nuclei held, as in the main line of an X-ray photoelectron spectrum (XPS). It counts from the clean face's vacuum level, with the substrate's own lines held where they are on the clean face, as spectra are aligned in practice. A measured spectrum counts from the sample's Fermi level, and so lies several eV lower, so it's the distances between the lines here, the substrate's included, that compare with one. A shift is this line less the other, so that a positive one is a higher binding energy. Its initial-state part is the change in the depth of the shell's Kohn–Sham level without a hole, and its final-state part is the rest, which is negative where the hole is better screened. Satellites, multiplets and vibrations are left out.", "method": "Plane-wave PAW DFT in VASP 6.6.1, in r²SCAN, HSE06 and PBEsol, all on that one structure, with a cutoff of 450 eV, real-space projectors, Gaussian smearing of 0.05 eV, the Γ point, and the Coulomb kernel cut off across the vacuum. The PAW files are Ga_d, N_GW, Hf_sv_GW, C and H. Each energy is the difference of two self-consistent total energies, with and without the hole (ΔSCF). The hole is spherical and has no spin, and the rest of the core is frozen. The runs have no spin. The electron leaves the slab. Our own classical correction turns the thin slab, with a hole in every cell, into a thick solid with one hole. It treats the hole as a charge in a layered dielectric (after Komsa and Pasquarello, Phys. Rev. Lett. 110, 095505, 2013), whose permittivity is the slab's own answer to a field in r²SCAN. With a hole the bands' fillings are held, with few or no empty bands, so VASP's warnings of too few bands and of their order are expected. The energy is minimised until a step gains under 3 meV, or for at most 16 steps (twice, if those still gain over 30), in PBEsol from the ground state's orbitals, and then in each other functional from the last one's. That aims at the state which grows out of the ground state, though where the hole pulls an empty level down, electrons can drift into it. Charges are Bader's, from critic2, and count the hole's own. They're only a rough guide to a shift, since a hole makes its atom's basin swell, and the border between two atoms of one element moves easily. So a species' gain of Bader electrons overstates what the hole draws from the slab, most of all where its atom is bonded to the surface. A bond here is a distance within about 0.4 Å of the sum of two covalent radii.", "scale": "The calculation gives only differences, so each functional is made to match one measured line of each element, which no shift depends on: Hf 4f7/2 at 14.2 eV from the Fermi level in hafnium (as given by the X-Ray Data Booklet), with HSE06 made to match r²SCAN on HfCl4 gas instead; N 1s at 405.52 eV in NH3 gas (as given by Jana and Herbert, 2023); C 1s at 290.84 eV in CH4 gas (as given by Wang and Chong, 2025); Ga 2p3/2 at 1116.4 eV from the Fermi level in gallium (as given by the X-Ray Data Booklet), with HSE06 made to match r²SCAN on GaMe3 gas instead. ", "known_errors": "Our lab check was on OH, water and small molecules on oxides, half of them on TiO₂. r²SCAN missed 14 measured shifts between two lines of one element in one sample by 0.30 eV on average, or 11% of their mean size (HSE06 by 0.31 eV and PBEsol by 0.29 eV), and by 1.1 at most, and had the right sign in 14 of the 14 of 0.2 eV or more. It missed 4 distances between lines of unlike elements by 0.34 eV on average, or 0.16% (HSE06 by 0.26 eV and PBEsol by 0.53 eV), and by 0.5 at most. That met our own marks. It had no case like this one, with such a species on this sort of substrate, so these values' errors may be larger. A transition metal's own line in a compound is less sure: r²SCAN missed 6 measured shifts of Ti, Cr, Fe and Co between gases by 0.45 eV on average, or 18% (HSE06 by 0.30 eV). The scale of Hf and Ga is set in a metallic crystal, and carries over to other materials less well. On such scales r²SCAN's binding energies of gases were off from measurements by -0.1 to +0.1 eV for Sn, -1.2 to -0.3 eV for Ti, -1.1 to -0.3 eV for Cr, +0.3 to +0.4 eV for Fe and +0.2 to +0.9 eV for Co (at most 0.3%), and no other element was tested. A distance between such a line and another element's has that error too, and shifts between like compounds should be surer. On the molecules by which we chose the PAW files, r²SCAN's shifts differed on average from those of all-electron PySCF, whose whole core relaxes, by 0.04 eV for Hf (2%; 3 molecules; 0.25 eV in the final-state part alone), 0.04 eV for N (1%; 8 molecules; 0.02 eV in the final-state part alone), 0.05 eV for C (1%; 10 molecules; 0.03 eV in the final-state part alone) and 0.04 eV for Ga (2%; 4 molecules; 0.29 eV in the final-state part alone). In tests on a few insulators and semiconductors, a line moved by 0.03 eV on average and 0.16 at most with the holes twice as far apart, at the same coverage (21 holes, in PBEsol); by 0.03 eV on average and 0.10 at most with a thicker slab (9 holes, in PBEsol); by 0.01 eV on average and 0.08 at most with a finer k-mesh (15 holes, in PBEsol); by 0.03 eV on average and 0.13 at most with a cutoff of 600 eV and exact projectors (9 holes, in r²SCAN). Between our thin slabs of one compound, the distance of the substrate's own lines from each other varies by up to about 0.4 eV (0.7 in SrTiO₃). No shift of a surface species from a free molecule was checked against measurements, and such a one also has the error of the face's vacuum level. The lines are for this coverage, and include the field of the species in the other cells. In three PBEsol tests outside metals, a quarter of the coverage moved a line by 0.14 to 0.37 eV, or 14 to 27% of the species' change to the vacuum level. A line also depends on its structure: bonds 0.02 Å shorter moved one molecule's Hf 4f by 0.22 eV.", "doubts_on_the_structure": ["Each line's atom is described by its bonds in the structure that was used."], "substrate": {"about": "Its own lines are of a hole on one atom near the clean slab's middle, which is only 5 Å under its outermost atoms, moved by their initial-state shifts to the mean of that element's atoms there.", "binding_energy_eV": {"Ga 2p3/2": {"r²SCAN": 1121.56, "HSE06": 1121.52, "PBEsol": 1121.49}, "N 1s": {"r²SCAN": 401.79, "HSE06": 401.79, "PBEsol": 402.08}}, "electronic_permittivity_in_the_slab's_middle_in_r²SCAN": 5.9, "change_of_the_vacuum_level_from_the_clean_face's_in_r²SCAN_eV": -1.5}, "lines": [{"line": "Hf 4f7/2", "atom": "Hf1", "which_is": "Hf in C6H18HfN3, bonded to 3 N, and to 2 N of the surface", "atoms_like_it_with_itself": 1, "bond_lengths_ang": {"N": [2.07, 2.28, 2.29], "surface N": [2.13, 2.14]}, "height_over_the_clean_face's_outermost_heavy_atom_ang": 1.6, "binding_energy_eV": {"r²SCAN": 21.29, "HSE06": 21.27, "PBEsol": 20.97}, "shifts": [{"from": "free Hf(NMe2)4's Hf bonded to 4 N", "eV": {"r²SCAN": 1.1, "HSE06": 1.08, "PBEsol": 1.06}, "initial-state_part_in_r²SCAN_eV": 2.55, "final-state_part_in_r²SCAN_eV": -1.45}], "in_r²SCAN": {"bader_charge_without_and_with_the_hole_e": [2.35, 2.29], "species'_gain_of_bader_electrons_with_the_hole": 0.52, "correction_for_the_hole's_images_already_included_eV": 3.55}}, {"line": "N 1s", "atom": "N2", "which_is": "N in C2H6N, bonded to 2 C, and to 2 Ga of the surface", "atoms_like_it_with_itself": 1, "bond_lengths_ang": {"C": [1.46, 1.47], "surface Ga": [2.15, 2.17]}, "height_over_the_clean_face's_outermost_heavy_atom_ang": 1.6, "binding_energy_eV": {"r²SCAN": 403.33, "HSE06": 403.33, "PBEsol": 403.53}, "shifts": [{"from": "the substrate's own line", "eV": {"r²SCAN": 1.54, "HSE06": 1.54, "PBEsol": 1.45}, "initial-state_part_in_r²SCAN_eV": 1.1, "final-state_part_in_r²SCAN_eV": 0.44}, {"from": "free Hf(NMe2)4's N bonded to 2 C and Hf", "eV": {"r²SCAN": 0.37, "HSE06": 0.33, "PBEsol": 0.4}, "initial-state_part_in_r²SCAN_eV": 2.15, "final-state_part_in_r²SCAN_eV": -1.78}], "in_r²SCAN": {"bader_charge_without_and_with_the_hole_e": [-1.25, -1.2], "species'_gain_of_bader_electrons_with_the_hole": 0.36, "correction_for_the_hole's_images_already_included_eV": 3.51}}, {"line": "C 1s", "atom": "C3", "which_is": "C in C2H6N, bonded to 3 H and N", "atoms_like_it_with_itself": 2, "bond_lengths_ang": {"H": [1.08, 1.1, 1.1], "N": [1.47]}, "height_over_the_clean_face's_outermost_heavy_atom_ang": 2.3, "binding_energy_eV": {"r²SCAN": 290.35, "HSE06": 290.31, "PBEsol": 290.33}, "shifts": [{"from": "free Hf(NMe2)4's C bonded to 3 H and N (the mean of 8 such atoms, at 290.92 eV in r²SCAN, which lie from 290.85 to 290.98)", "eV": {"r²SCAN": -0.57, "HSE06": -0.63, "PBEsol": -0.56}, "initial-state_part_in_r²SCAN_eV": 0.84, "final-state_part_in_r²SCAN_eV": -1.41}], "in_r²SCAN": {"bader_charge_without_and_with_the_hole_e": [0.38, -0.76], "species'_gain_of_bader_electrons_with_the_hole": 0.23, "correction_for_the_hole's_images_already_included_eV": 3.6}}, {"line": "N 1s", "atom": "N4", "which_is": "N in C6H18HfN3, bonded to 2 C and Hf, and to Ga of the surface", "atoms_like_it_with_itself": 2, "bond_lengths_ang": {"C": [1.48, 1.48], "Hf": [2.28], "surface Ga": [2.04]}, "height_over_the_clean_face's_outermost_heavy_atom_ang": 1.8, "binding_energy_eV": {"r²SCAN": 403.98, "HSE06": 404.02, "PBEsol": 404.13}, "shifts": [{"from": "the substrate's own line", "eV": {"r²SCAN": 2.19, "HSE06": 2.23, "PBEsol": 2.05}, "initial-state_part_in_r²SCAN_eV": 1.36, "final-state_part_in_r²SCAN_eV": 0.83}, {"from": "free Hf(NMe2)4's N bonded to 2 C and Hf", "eV": {"r²SCAN": 1.02, "HSE06": 1.02, "PBEsol": 1.0}, "initial-state_part_in_r²SCAN_eV": 2.41, "final-state_part_in_r²SCAN_eV": -1.39}], "in_r²SCAN": {"bader_charge_without_and_with_the_hole_e": [-1.27, -1.21], "species'_gain_of_bader_electrons_with_the_hole": 0.28, "range_of_the_like_atoms'_initial-state_shifts_from_this_one_eV": [0.0, 0.08], "correction_for_the_hole's_images_already_included_eV": 3.56}}, {"line": "N 1s", "atom": "N5", "which_is": "N in C6H18HfN3, bonded to 2 C and Hf", "atoms_like_it_with_itself": 1, "bond_lengths_ang": {"C": [1.44, 1.45], "Hf": [2.07]}, "height_over_the_clean_face's_outermost_heavy_atom_ang": 3.6, "binding_energy_eV": {"r²SCAN": 403.31, "HSE06": 403.31, "PBEsol": 403.48}, "shifts": [{"from": "the substrate's own line", "eV": {"r²SCAN": 1.52, "HSE06": 1.52, "PBEsol": 1.4}, "initial-state_part_in_r²SCAN_eV": 0.54, "final-state_part_in_r²SCAN_eV": 0.98}, {"from": "free Hf(NMe2)4's N bonded to 2 C and Hf", "eV": {"r²SCAN": 0.35, "HSE06": 0.31, "PBEsol": 0.35}, "initial-state_part_in_r²SCAN_eV": 1.59, "final-state_part_in_r²SCAN_eV": -1.24}], "in_r²SCAN": {"bader_charge_without_and_with_the_hole_e": [-1.29, -1.2], "species'_gain_of_bader_electrons_with_the_hole": 0.31, "correction_for_the_hole's_images_already_included_eV": 3.82}}, {"line": "C 1s", "atom": "C6", "which_is": "C in C6H18HfN3, bonded to 3 H and N", "atoms_like_it_with_itself": 6, "bond_lengths_ang": {"H": [1.09, 1.1, 1.1], "N": [1.44]}, "height_over_the_clean_face's_outermost_heavy_atom_ang": 4.9, "binding_energy_eV": {"r²SCAN": 291.36, "HSE06": 291.35, "PBEsol": 291.32}, "shifts": [{"from": "free Hf(NMe2)4's C bonded to 3 H and N (the mean of 8 such atoms, at 290.92 eV in r²SCAN, which lie from 290.85 to 290.98)", "eV": {"r²SCAN": 0.44, "HSE06": 0.41, "PBEsol": 0.43}, "initial-state_part_in_r²SCAN_eV": 1.53, "final-state_part_in_r²SCAN_eV": -1.09}], "in_r²SCAN": {"bader_charge_without_and_with_the_hole_e": [0.39, -0.75], "species'_gain_of_bader_electrons_with_the_hole": 0.27, "range_of_the_like_atoms'_initial-state_shifts_from_this_one_eV": [-0.12, 0.16], "correction_for_the_hole's_images_already_included_eV": 4.08}}, {"line": "Ga 2p3/2", "atom": "Ga7", "which_is": "surface Ga bonded to 3 N, and to N of the species", "atoms_like_it_with_itself": 2, "bond_lengths_ang": {"N": [1.87, 1.95, 1.98], "species N": [2.04]}, "height_over_the_clean_face's_outermost_heavy_atom_ang": 0.0, "binding_energy_eV": {"r²SCAN": 1121.65, "HSE06": 1121.63, "PBEsol": 1121.55}, "shifts": [{"from": "the substrate's own line", "eV": {"r²SCAN": 0.09, "HSE06": 0.12, "PBEsol": 0.06}, "initial-state_part_in_r²SCAN_eV": 0.03, "final-state_part_in_r²SCAN_eV": 0.06}], "in_r²SCAN": {"bader_charge_without_and_with_the_hole_e": [1.6, 1.91], "range_of_the_like_atoms'_initial-state_shifts_from_this_one_eV": [0.0, 0.06], "correction_for_the_hole's_images_already_included_eV": 3.38}}, {"line": "Ga 2p3/2", "atom": "Ga8", "which_is": "surface Ga bonded to 3 N, and to N of the species", "atoms_like_it_with_itself": 2, "bond_lengths_ang": {"N": [1.92, 1.93, 1.95], "species N": [2.02]}, "height_over_the_clean_face's_outermost_heavy_atom_ang": 0.0, "binding_energy_eV": {"r²SCAN": 1122.08, "HSE06": 1122.09, "PBEsol": 1121.95}, "shifts": [{"from": "the substrate's own line", "eV": {"r²SCAN": 0.52, "HSE06": 0.57, "PBEsol": 0.46}, "initial-state_part_in_r²SCAN_eV": 0.5, "final-state_part_in_r²SCAN_eV": 0.02}], "in_r²SCAN": {"bader_charge_without_and_with_the_hole_e": [1.6, 1.9], "range_of_the_like_atoms'_initial-state_shifts_from_this_one_eV": [0.0, 0.28], "correction_for_the_hole's_images_already_included_eV": 3.4}}, {"line": "N 1s", "atom": "N9", "which_is": "surface N bonded to 3 Ga, and to Hf of the species", "atoms_like_it_with_itself": 1, "bond_lengths_ang": {"Ga": [1.93, 1.95, 1.95], "species Hf": [2.13]}, "height_over_the_clean_face's_outermost_heavy_atom_ang": 0.0, "binding_energy_eV": {"r²SCAN": 401.48, "HSE06": 401.51, "PBEsol": 401.75}, "shifts": [{"from": "the substrate's own line", "eV": {"r²SCAN": -0.31, "HSE06": -0.27, "PBEsol": -0.33}, "initial-state_part_in_r²SCAN_eV": -0.37, "final-state_part_in_r²SCAN_eV": 0.06}], "in_r²SCAN": {"bader_charge_without_and_with_the_hole_e": [-1.63, -1.35], "correction_for_the_hole's_images_already_included_eV": 3.41}}, {"line": "N 1s", "atom": "N10", "which_is": "surface N bonded to 3 Ga, and to Hf of the species", "atoms_like_it_with_itself": 1, "bond_lengths_ang": {"Ga": [2.01, 2.01, 2.08], "species Hf": [2.14]}, "height_over_the_clean_face's_outermost_heavy_atom_ang": 0.2, "binding_energy_eV": {"r²SCAN": 401.98, "HSE06": 402.04, "PBEsol": 402.21}, "shifts": [{"from": "the substrate's own line", "eV": {"r²SCAN": 0.19, "HSE06": 0.25, "PBEsol": 0.13}, "initial-state_part_in_r²SCAN_eV": 0.37, "final-state_part_in_r²SCAN_eV": -0.18}], "in_r²SCAN": {"bader_charge_without_and_with_the_hole_e": [-1.63, -1.36], "correction_for_the_hole's_images_already_included_eV": 3.41}}], "agreement_of_the_functionals": {"shifts_whose_sign_they_agree_on": 12, "shifts_whose_sign_they_disagree_on": 0, "other_shifts_within_0.1_eV_of_zero_in_one_or_more": 1, "their_mean_span": "0.08 eV, or 10% of the shifts' mean size"}, "clean_face's_top_atoms'_binding_energies_in_r²SCAN_eV": ["N bonded to 3 Ga, 0.0 Å deep: 400.98", "Ga bonded to 3 N, 0.3 Å deep: 1122.21", "Ga bonded to 4 N, 0.8 Å deep: 1121.22", "N bonded to 4 Ga, 0.9 Å deep: 402.21"], "structure": {"about": "In Å, with z along the outward normal. The atoms with lines are numbered, and the rest of the species and the slab's nearest atoms follow.", "cell_ang": [[10.845, 0.0, 0.0], [-4.937, 9.095, 0.0], [0.0, 0.0, 25.0]], "atoms": ["Hf1 0.00 0.00 0.00", "N2 4.19 -0.60 0.02", "C3 4.81 -1.71 0.75", "N4 -1.89 1.27 0.19", "N5 0.46 0.34 1.98", "C6 0.26 -0.24 3.29", "Ga7 -2.63 1.94 -1.59", "Ga8 -0.11 -2.57 -1.63", "N9 -1.05 -0.86 -1.64", "N10 1.54 0.53 -1.39", "C 3.75 0.37 1.01", "H 2.98 -0.07 1.66", "H 4.59 0.67 1.66", "H 3.37 1.27 0.53", "H 5.72 -1.38 1.26", "H 5.06 -2.54 0.10", "H 4.12 -2.09 1.52", "C 1.07 1.65 2.11", "H 2.06 1.60 2.58", "H 1.23 2.12 1.12", "H 0.46 2.35 2.69", "H -0.23 -1.21 3.21", "H -0.36 0.40 3.93", "H 1.22 -0.39 3.81", "C -1.80 2.48 1.04", "C -2.87 0.37 0.82", "H -1.04 3.17 0.67", "H -1.55 2.20 2.07", "H -2.75 3.01 1.03", "H -3.05 -0.51 0.20", "H -2.51 0.04 1.81", "H -3.82 0.88 0.98", "C 1.30 -2.81 0.98", "N 0.10 -2.26 0.35", "C -1.10 -2.85 0.98", "H 2.20 -2.40 0.53", "H 1.33 -2.58 2.05", "H 1.35 -3.90 0.84", "H -2.01 -2.49 0.49", "H -1.07 -3.95 0.90", "H -1.16 -2.60 2.05", "N -3.53 3.58 -1.55", "N 1.63 -2.40 -2.41", "Ga -2.80 -1.12 -2.43", "N -1.18 -3.97 -2.43", "Ga 0.01 0.40 -2.68", "N -3.75 0.55 -2.38", "N -0.90 2.09 -2.54", "Ga 2.79 -1.05 -1.55", "Ga 2.81 1.86 -2.37", "Ga 5.29 0.38 -1.58", "N -0.74 5.14 -1.62", "N 4.48 2.07 -1.56", "Ga 0.35 6.45 -2.47", "N -3.85 -2.47 -1.61", "N 4.35 -0.95 -2.63", "Ga 0.10 3.57 -1.93", "Ga -2.98 -4.04 -1.88", "Ga -5.22 3.35 -2.35", "Ga -2.47 4.90 -2.37", "Ga 1.31 -1.92 -4.31", "Ga -4.04 1.14 -4.27", "N -2.46 -1.69 -4.31", "Ga -1.51 -3.39 -4.33", "N 0.35 -0.21 -4.41"]}, "run_times": ["the ground state of a slab in VASP, in PBEsol and then r²SCAN and then HSE06, with its answer to a field (133 atoms): 2,178 s on 16 vCPUs (AMD EPYC).", "a core hole of a slab in VASP, in PBEsol and then r²SCAN and then HSE06, 10 runs (133 atoms): 1,339 to 2,611 s each on 16 vCPUs (AMD EPYC, Intel Xeon)."]}